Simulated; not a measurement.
{"material": "LaGe on Cd₂SeTe(110)", "family": "metallic compounds on III–V and II–VI semiconductors", "design": {"semiconductor": "Cd2SeTe", "face": "(110)", "contact": "LaGe"}, "name": "LaGe on Cd₂SeTe(110)", "semiconductor": "Cd2SeTe", "semiconductor_face": "(110)", "contact": "LaGe", "contact_structure": "relaxed from COD 7222537", "contact_space_group": "Cmcm", "spin": "none, so any magnetic order is left out", "terminating_element": null, "segregated_element": null, "method": "Periodic cells of alternating semiconductor and contact, each with two interfaces and its own orientation of the contact, which takes the strain. The learned potential PET-MAD chose each cell's endings and arrangement. Our DFT code then relaxed all but the semiconductor's middle in r²SCAN (PAW, 480 eV). A barrier joins r²SCAN's Fermi level to the bulk's HSE06 band edges through the electrostatic potential in that middle, with spin–orbit coupling in the valence edge. It and the interface energy are means of the cell's two interfaces. The interface energy is against the bulk semiconductor and the strained contact, whose strain energy is the learned potential's, at the chemical potentials given, which are in the middle of any range that is left free, and against the pure element for any added atoms. That with no reservoir has each cell at the potentials that favour it least, of those that the two crystals allow with the difference between the two mixed elements held as given. A relaxation has settled once its forces are under 0.12 eV/Å and the next step promises under 0.03 eV, or once they are under 0.35 eV/Å and two steps have gained under 0.03 eV.", "check_against_measurements": {"summary": "This method failed its comparison with measurements on such contacts. Against 47 published barriers of cleanly laid contacts on III–V crystals, nearly all pure metals and two on an antimony-covered face, it was 0.30 eV off (root mean square), and 0.19 eV too low on average. The difference between two contacts on one crystal was 0.22 eV off, which is worse than the 0.17 eV of predicting none, though the difference between two semiconductors under one metal did beat that. These compounds, the ordered alloys and interface energies are unchecked. So these values are this method's, and aren't known to be a real contact's.", "properties": {}}, "notes": ["every interface is clean and at 0 K; the search lets the outer 3 to 4 Å of each crystal mix, which for a reactive metal can take up most or all of the contact, as that may be only 11 Å thick", "the search is short and can miss the lowest arrangement, and the barriers have no image lowering or band bending", "the k-mesh is shifted to leave out the zone's centre, so states at a band's very edge aren't sampled; a negative barrier means that the Fermi level lies in the band, and its size is rough", "VASP supplied the band edges' small steps from the k-mesh to the true extrema, and the spin–orbit shift", "the two mixed elements' chemical potentials differ as the energies of formation of CdSe and CdTe do, or as nearly as the contact allows", "Cd₂SeTe is an ordered crystal, which stands for the alloy with equal parts", "a parent compound's calculated gap is 0.2 to 0.4 eV too narrow, so this crystal's is probably narrower than the real alloy's", "the comparison with measurements above has no II–VI crystal; in a separate one, electron barriers on ZnS, ZnTe and CdTe were nearly 0.4 eV too low"], "caution": "Some of these results are doubtful; see the notes after them.", "electron_barrier_eV": -0.19, "hole_barrier_eV": 1.28, "hse06_band_gap_eV": 1.1, "interface_energy_J_per_m2": -0.88, "interface_energy_with_no_reservoir_J_per_m2": -0.13, "values_are": "means over the cells", "cells_without_a_result": 0, "barrier_standard_error_eV": 0.31, "barrier_standard_error_is": "from the difference between a cell's two interfaces", "chemical_potentials_against_the_elements_eV": {"Cd": -0.55, "Se": -0.95, "Te": -0.55, "La": -0.95, "Ge": -0.95}, "cells": [{"contact_face": "(010)", "contact_strains_percent": [-1.8, -6.6], "area_angstrom2": 56.9, "formula": "Cd18Ge12La15Se13Te10", "electron_barrier_eV": -0.37, "hole_barrier_eV": 1.47, "interface_energy_J_per_m2": -1.0, "rough_electron_barriers_at_the_semiconductors_upper_and_lower_faces_from_the_field_in_its_middle_eV": [0.22, -0.97], "k_mesh": [4, 4, 1], "largest_force_eV_per_angstrom": 0.073, "relaxation_settled": true, "thickest_mixed_layer_angstrom": 0.0, "contact_atoms": 27, "contact_atoms_over_3.6_angstrom_from_the_semiconductors": 17, "structure_from_the_learned_potential": {"lattice_angstrom": [[4.501, 6.324, 0.0], [-4.501, 6.324, 0.0], [-2.25, -0.584, 36.211]], "species": ["La", "La", "Ge", "Ge", "Ge", "Ge", "La", "La", "Se", "Se", "La", "Te", "Te", "Cd", "Cd", "Se", "Cd", "Se", "Cd", "Cd", "Te", "Cd", "Te", "Se", "Cd", "Se", "Cd", "Cd", "Te", "Cd", "Te", "Se", "Cd", "Se", "Cd", "Cd", "Te", "Cd", "Te", "Se", "Cd", "Se", "Cd", "Cd", "Cd", "Te", "Te", "Se", "Se", "Se", "La", "La", "La", "La", "Ge", "Ge", "Ge", "Ge", "La", "La", "La", "La", "Ge", "Ge", "Ge", "Ge", "La", "La"], "cartesian_positions_angstrom": [[0.0, 4.993, -14.446], [0.012, 11.318, -14.444], [-2.242, 6.968, -13.907], [2.258, 9.351, -13.698], [2.257, 6.898, -13.604], [-2.245, 9.395, -13.535], [0.041, 8.138, -11.838], [-0.028, 1.817, -11.836], [0.581, 11.344, -11.161], [-0.567, 5.026, -11.16], [2.258, 4.866, -11.072], [-2.244, 8.291, -9.239], [2.257, 7.807, -9.243], [-4.243, 6.23, -8.79], [-0.232, 6.232, -8.787], [0.066, 11.013, -6.722], [2.246, 3.304, -6.699], [-0.072, 4.689, -6.72], [-2.254, 3.091, -6.835], [0.0, 12.537, -4.5], [-2.25, 7.905, -4.5], [0.0, 6.213, -4.5], [2.25, 7.905, -4.5], [0.0, 11.068, -2.25], [2.25, 3.273, -2.25], [0.0, 4.744, -2.25], [-2.25, 3.273, -2.25], [0.0, 12.537, 0.0], [-2.25, 7.905, 0.0], [0.0, 6.213, 0.0], [2.25, 7.905, 0.0], [0.0, 11.068, 2.25], [2.25, 3.273, 2.25], [0.0, 4.744, 2.25], [-2.25, 3.273, 2.25], [0.0, 12.537, 4.5], [-2.25, 7.905, 4.5], [0.0, 6.213, 4.5], [2.25, 7.905, 4.5], [-0.003, 11.05, 6.738], [2.248, 3.262, 6.76], [-0.002, 4.706, 6.712], [-2.253, 3.264, 6.76], [0.006, 6.444, 8.701], [0.004, 0.056, 8.807], [-2.238, 7.998, 9.065], [2.246, 8.0, 9.066], [0.001, 11.801, 11.575], [0.001, 3.193, 11.653], [0.002, 6.483, 11.769], [2.496, 7.634, 12.356], [-2.488, 7.637, 12.355], [0.005, 4.605, 14.124], [0.004, 10.799, 14.254], [2.255, 8.952, 15.265], [-2.25, 8.953, 15.264], [2.309, 6.394, 15.31], [-2.309, 6.395, 15.308], [0.002, 7.666, 16.93], [0.003, 1.382, 16.947], [-2.25, 4.513, 17.789], [2.261, 4.514, 17.789], [0.006, 9.592, 19.508], [0.006, 3.262, 19.485], [0.005, 12.108, 19.607], [0.006, 5.733, 19.533], [2.233, 7.679, 20.48], [-2.22, 7.678, 20.48]]}, "structure_relaxed_in_r2scan": {"lattice_angstrom": [[4.501, 6.324, 0.0], [-4.501, 6.324, 0.0], [-2.25, -0.602, 36.306]], "species": ["La", "La", "Ge", "Ge", "Ge", "Ge", "La", "La", "Se", "Se", "La", "Te", "Te", "Cd", "Cd", "Se", "Cd", "Se", "Cd", "Cd", "Te", "Cd", "Te", "Se", "Cd", "Se", "Cd", "Cd", "Te", "Cd", "Te", "Se", "Cd", "Se", "Cd", "Cd", "Te", "Cd", "Te", "Se", "Cd", "Se", "Cd", "Cd", "Cd", "Te", "Te", "Se", "Se", "Se", "La", "La", "La", "La", "Ge", "Ge", "Ge", "Ge", "La", "La", "La", "La", "Ge", "Ge", "Ge", "Ge", "La", "La"], "cartesian_positions_angstrom": [[-0.035, 4.982, -14.506], [0.04, 11.306, -14.506], [-2.248, 6.959, -13.948], [2.253, 9.331, -13.615], [2.253, 6.891, -13.635], [-2.247, 9.368, -13.568], [0.044, 8.112, -11.864], [-0.038, 1.787, -11.864], [0.585, 11.326, -11.17], [-0.579, 5.001, -11.17], [2.253, 4.856, -11.221], [-2.248, 8.25, -9.193], [2.252, 7.785, -9.191], [-4.297, 6.204, -8.823], [-0.199, 6.204, -8.824], [0.063, 11.019, -6.693], [2.25, 3.307, -6.721], [-0.063, 4.695, -6.694], [-2.25, 3.117, -6.849], [0.0, 12.537, -4.5], [-2.25, 7.905, -4.5], [0.0, 6.213, -4.5], [2.25, 7.905, -4.5], [0.0, 11.068, -2.25], [2.25, 3.273, -2.25], [0.0, 4.744, -2.25], [-2.25, 3.273, -2.25], [0.0, 12.537, 0.0], [-2.25, 7.905, 0.0], [0.0, 6.213, 0.0], [2.25, 7.905, 0.0], [0.0, 11.068, 2.25], [2.25, 3.273, 2.25], [0.0, 4.744, 2.25], [-2.25, 3.273, 2.25], [0.0, 12.537, 4.5], [-2.25, 7.905, 4.5], [0.0, 6.213, 4.5], [2.25, 7.905, 4.5], [0.0, 11.072, 6.729], [2.251, 3.29, 6.759], [0.001, 4.725, 6.696], [-2.25, 3.291, 6.76], [0.002, 6.413, 8.745], [0.001, 0.063, 8.846], [-2.234, 8.014, 9.028], [2.237, 8.015, 9.029], [0.002, 11.776, 11.543], [0.002, 3.155, 11.595], [0.002, 6.436, 11.678], [2.496, 7.612, 12.347], [-2.493, 7.612, 12.347], [0.002, 4.592, 14.081], [0.002, 10.773, 14.243], [2.276, 8.929, 15.271], [-2.271, 8.929, 15.27], [2.304, 6.386, 15.312], [-2.299, 6.386, 15.312], [0.002, 7.648, 16.977], [0.002, 1.346, 16.994], [-2.248, 4.504, 17.782], [2.254, 4.504, 17.783], [0.003, 9.58, 19.495], [0.003, 3.224, 19.506], [0.003, 12.082, 19.665], [0.003, 5.684, 19.622], [2.194, 7.64, 20.572], [-2.188, 7.64, 20.572]]}}, {"contact_face": "(010)", "contact_strains_percent": [-2.4, -6.1], "area_angstrom2": 85.4, "formula": "Cd29Ge18La23Se18Te16", "electron_barrier_eV": -0.0, "hole_barrier_eV": 1.1, "interface_energy_J_per_m2": -0.77, "rough_electron_barriers_at_the_semiconductors_upper_and_lower_faces_from_the_field_in_its_middle_eV": [-0.17, 0.16], "depth_of_the_deepest_atom_whose_bonding_differs_from_the_bulks_angstrom": 4.4, "k_mesh": [4, 2, 1], "largest_force_eV_per_angstrom": 0.101, "relaxation_settled": true, "thickest_mixed_layer_angstrom": 3.3, "contact_atoms": 41, "contact_atoms_over_3.6_angstrom_from_the_semiconductors": 24, "structure_from_the_learned_potential": {"lattice_angstrom": [[4.501, 6.324, 0.0], [-9.002, 6.324, 0.0], [1.023, -2.823, 37.104]], "species": ["Ge", "Ge", "Ge", "Ge", "Ge", "Ge", "La", "La", "La", "Cd", "La", "Se", "La", "Te", "Se", "Se", "Te", "Te", "Te", "Cd", "Cd", "Cd", "Se", "Cd", "Se", "Cd", "Se", "Cd", "Cd", "Te", "Cd", "Te", "Cd", "Te", "Se", "Cd", "Se", "Cd", "Se", "Cd", "Cd", "Te", "Cd", "Te", "Cd", "Te", "Se", "Cd", "Se", "Cd", "Se", "Cd", "Cd", "Te", "Cd", "Te", "Cd", "Te", "Se", "Cd", "Se", "Cd", "Se", "Cd", "Cd", "Cd", "Cd", "Te", "Te", "La", "Te", "Se", "Se", "La", "La", "Se", "La", "Cd", "La", "La", "Ge", "Ge", "Ge", "Ge", "Ge", "Ge", "La", "La", "La", "La", "La", "La", "Ge", "Ge", "Ge", "Ge", "Ge", "Ge", "La", "La", "La", "La", "La", "La"], "cartesian_positions_angstrom": [[-2.054, 4.736, -15.071], [-0.621, 0.482, -15.014], [1.482, 5.993, -14.99], [-4.531, 3.77, -14.968], [-5.955, 7.999, -14.84], [-3.538, 8.815, -14.705], [0.47, 3.277, -13.902], [-1.033, 7.401, -13.707], [-7.133, 5.261, -13.427], [-2.968, 4.409, -12.628], [2.698, 6.603, -12.112], [0.98, 1.396, -11.864], [-5.082, 8.119, -11.727], [-0.255, 5.242, -11.427], [-4.971, 5.147, -11.202], [-4.613, 10.884, -11.104], [-2.348, 8.039, -9.359], [-2.254, 1.704, -9.233], [-6.599, 7.903, -8.789], [0.063, 0.02, -8.868], [-4.368, 6.187, -8.65], [-0.078, 6.442, -8.801], [-4.495, 4.554, -6.642], [-2.331, 9.456, -6.896], [-4.473, 11.086, -6.724], [2.28, 3.362, -6.672], [-0.013, 4.771, -6.752], [-2.188, 3.202, -6.793], [-4.501, 6.213, -4.5], [-2.25, 7.905, -4.5], [-4.501, 12.537, -4.5], [-6.751, 7.905, -4.5], [0.0, 6.213, -4.5], [2.25, 7.905, -4.5], [-4.501, 4.744, -2.25], [-2.25, 9.598, -2.25], [-4.501, 11.068, -2.25], [2.25, 3.273, -2.25], [0.0, 4.744, -2.25], [-2.25, 3.273, -2.25], [-4.501, 6.213, 0.0], [-2.25, 7.905, 0.0], [-4.501, 12.537, 0.0], [-6.751, 7.905, 0.0], [0.0, 6.213, 0.0], [2.25, 7.905, 0.0], [-4.501, 4.744, 2.25], [-2.25, 9.598, 2.25], [-4.501, 11.068, 2.25], [2.25, 3.273, 2.25], [0.0, 4.744, 2.25], [-2.25, 3.273, 2.25], [-4.501, 6.213, 4.5], [-2.25, 7.905, 4.5], [-4.501, 12.537, 4.5], [-6.751, 7.905, 4.5], [0.0, 6.213, 4.5], [2.25, 7.905, 4.5], [-4.444, 4.693, 6.767], [-2.205, 9.527, 6.841], [-4.458, 11.143, 6.804], [2.314, 3.366, 6.644], [0.039, 4.818, 6.791], [-2.034, 3.161, 6.789], [3.797, 6.962, 8.309], [-4.728, 6.544, 8.663], [1.118, 8.037, 8.796], [-2.134, 7.702, 9.1], [-7.197, 8.378, 9.224], [0.273, 5.017, 9.779], [-2.419, 3.544, 10.774], [3.121, 5.782, 10.821], [-5.721, 5.312, 10.858], [-1.43, 9.019, 12.036], [-7.79, 6.867, 12.098], [-0.485, 6.352, 12.42], [-3.5, 5.672, 12.889], [0.128, 3.72, 13.037], [-5.537, 10.001, 12.95], [2.141, 7.663, 13.114], [-3.373, 8.356, 14.364], [-5.697, 7.345, 14.488], [-4.203, 3.234, 14.694], [4.157, 6.013, 14.767], [-1.839, 3.931, 15.112], [1.801, 5.201, 15.164], [-0.843, 6.834, 15.653], [-2.254, 10.952, 15.771], [0.804, 2.32, 15.86], [-3.854, 5.716, 16.865], [-5.17, 9.762, 16.907], [2.243, 7.75, 17.004], [-0.323, 9.205, 17.995], [-6.33, 7.096, 18.1], [1.193, 4.984, 17.813], [-2.666, 8.368, 18.019], [-8.67, 6.231, 18.034], [-1.238, 4.215, 17.813], [-2.223, 10.883, 19.78], [0.72, 2.518, 19.674], [-0.789, 6.648, 19.731], [-3.057, 3.547, 20.549], [-4.463, 7.701, 20.631], [2.961, 5.644, 20.467]]}, "structure_relaxed_in_r2scan": {"lattice_angstrom": [[4.501, 6.324, 0.0], [-9.002, 6.324, 0.0], [1.025, -2.787, 37.159]], "species": ["Ge", "Ge", "Ge", "Ge", "Ge", "Ge", "La", "La", "La", "Cd", "La", "Se", "La", "Te", "Se", "Se", "Te", "Te", "Te", "Cd", "Cd", "Cd", "Se", "Cd", "Se", "Cd", "Se", "Cd", "Cd", "Te", "Cd", "Te", "Cd", "Te", "Se", "Cd", "Se", "Cd", "Se", "Cd", "Cd", "Te", "Cd", "Te", "Cd", "Te", "Se", "Cd", "Se", "Cd", "Se", "Cd", "Cd", "Te", "Cd", "Te", "Cd", "Te", "Se", "Cd", "Se", "Cd", "Se", "Cd", "Cd", "Cd", "Cd", "Te", "Te", "La", "Te", "Se", "Se", "La", "La", "Se", "La", "Cd", "La", "La", "Ge", "Ge", "Ge", "Ge", "Ge", "Ge", "La", "La", "La", "La", "La", "La", "Ge", "Ge", "Ge", "Ge", "Ge", "Ge", "La", "La", "La", "La", "La", "La"], "cartesian_positions_angstrom": [[-2.076, 4.741, -15.102], [-0.639, 0.468, -15.024], [1.474, 5.966, -15.009], [-4.577, 3.818, -15.024], [-5.956, 7.973, -14.864], [-3.569, 8.792, -14.671], [0.441, 3.264, -13.923], [-1.005, 7.408, -13.732], [-7.133, 5.23, -13.407], [-3.041, 4.564, -12.692], [2.7, 6.568, -12.161], [0.979, 1.387, -11.868], [-5.104, 8.122, -11.756], [-0.233, 5.206, -11.402], [-4.989, 5.124, -11.135], [-4.595, 10.872, -11.046], [-2.337, 8.036, -9.303], [-2.233, 1.701, -9.23], [-6.607, 7.894, -8.781], [0.069, -0.006, -8.891], [-4.37, 6.203, -8.619], [-0.053, 6.451, -8.801], [-4.484, 4.551, -6.611], [-2.326, 9.485, -6.894], [-4.473, 11.091, -6.705], [2.285, 3.364, -6.692], [-0.002, 4.771, -6.734], [-2.174, 3.203, -6.814], [-4.501, 6.213, -4.5], [-2.25, 7.905, -4.5], [-4.501, 12.537, -4.5], [-6.751, 7.905, -4.5], [0.0, 6.213, -4.5], [2.25, 7.905, -4.5], [-4.501, 4.744, -2.25], [-2.25, 9.598, -2.25], [-4.501, 11.068, -2.25], [2.25, 3.273, -2.25], [0.0, 4.744, -2.25], [-2.25, 3.273, -2.25], [-4.501, 6.213, 0.0], [-2.25, 7.905, 0.0], [-4.501, 12.537, 0.0], [-6.751, 7.905, 0.0], [0.0, 6.213, 0.0], [2.25, 7.905, 0.0], [-4.501, 4.744, 2.25], [-2.25, 9.598, 2.25], [-4.501, 11.068, 2.25], [2.25, 3.273, 2.25], [0.0, 4.744, 2.25], [-2.25, 3.273, 2.25], [-4.501, 6.213, 4.5], [-2.25, 7.905, 4.5], [-4.501, 12.537, 4.5], [-6.751, 7.905, 4.5], [0.0, 6.213, 4.5], [2.25, 7.905, 4.5], [-4.424, 4.634, 6.736], [-2.213, 9.533, 6.885], [-4.44, 11.179, 6.804], [2.336, 3.408, 6.651], [0.054, 4.83, 6.751], [-1.968, 3.063, 6.899], [3.85, 7.123, 8.278], [-4.732, 6.503, 8.648], [1.044, 7.94, 8.875], [-2.214, 7.686, 9.108], [-7.093, 8.408, 9.233], [0.258, 5.004, 9.737], [-2.406, 3.556, 10.751], [3.15, 5.805, 10.736], [-5.768, 5.28, 10.846], [-1.414, 9.016, 12.052], [-7.788, 6.875, 12.097], [-0.472, 6.328, 12.409], [-3.506, 5.69, 12.84], [0.113, 3.725, 13.062], [-5.546, 9.969, 12.835], [2.143, 7.664, 13.086], [-3.395, 8.362, 14.382], [-5.718, 7.325, 14.456], [-4.206, 3.257, 14.63], [4.157, 5.982, 14.68], [-1.862, 3.912, 15.062], [1.823, 5.179, 15.125], [-0.837, 6.842, 15.661], [-2.263, 10.949, 15.757], [0.79, 2.286, 15.853], [-3.855, 5.743, 16.805], [-5.172, 9.74, 16.864], [2.224, 7.745, 16.973], [-0.324, 9.208, 17.994], [-6.33, 7.078, 18.114], [1.163, 4.971, 17.793], [-2.659, 8.363, 18.029], [-8.676, 6.218, 18.064], [-1.232, 4.217, 17.828], [-2.208, 10.877, 19.841], [0.728, 2.516, 19.697], [-0.809, 6.63, 19.774], [-3.03, 3.592, 20.49], [-4.474, 7.731, 20.632], [2.929, 5.662, 20.444]]}}], "notes_on_the_results": {"notes": ["in cells 1 and 2 the two interfaces together are rich in the semiconductor's anions, as the search could choose among a face's endings and add atoms; a real contact with fewer to draw on could have another barrier", "at electron barriers under 0.14 eV the Fermi level is inside r²SCAN's own conduction band, whose electrons may hold the barrier up", "in 1 of its 2 cells the two crystals have mixed, so the interface isn't abrupt: the barrier there is that of the mixed layer found, and not of the contact's own crystal and face, and the interface energy includes the heat of that reaction, as far as this thin cell and short search let it go", "the search could add or remove atoms at the chemical potentials given, as if from a reservoir, and the interface energy includes what that gained; had the two crystals been their only source, with pure elements left over or the alloy's proportions shifted, the same cells would give −0.13 J/m², or less if those elements reacted in turn"]}, "run_times": ["structure search with the learned potential PET-MAD, 2 runs (68 to 104 atoms): 437 to 771 s each on 16 vCPUs (AMD EPYC).", "r²SCAN relaxation in our DFT code, 2 runs (68 to 104 atoms): 116 to 238 s each on 16 vCPUs (AMD EPYC, Intel Xeon).", "r²SCAN single point in our DFT code (68 atoms): 543 s on 16 vCPUs (Intel Xeon).", "r²SCAN single point in our DFT code (104 atoms): 182 s on 16 vCPUs (AMD EPYC)."]}